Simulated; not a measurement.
{"formula": "Na2UTe2O10", "space_group": "C2/m", "property": "Seebeck coefficient against doping and temperature", "of": {"carriers": "electrons"}, "method": {"name": "Boltzmann equation at a constant relaxation time, on r²SCAN's bands with spin–orbit coupling", "program": "The DFT code and BoltzTraP2 26.3.1", "known_error": "In our only tests with gaps over 1 eV in r²SCAN, on three oxides and TiCoSb, whose gaps reach 2.2 eV, it fell short of all 14 measured coefficients, typically by a third. Our checks add no k-points between the lines that a note describes, so a value can occasionally be off by several times what they show, above all where many bands cross near an edge, as in a supercell."}, "notes": ["Each mass is that of one parabolic band with as many electrons and the same conductivity or Seebeck coefficient.", "While one sign of carrier conducts, the coefficient depends on how the relaxation time changes with energy, and not on its length. The second set of values has scattering in proportion to the density of states, which in doped crystals missed measurements by more, nearly always falling short, and sometimes had the wrong sign.", "The highest power factor is sought among the dopings of 10¹⁷ to 10²¹ per cm³ that give the coefficient the carriers' own sign, and leave the Fermi level within 0.5 eV of the gap.", "Doping only moves the Fermi level in the static crystal's bands, which is crude at 10²¹ per cm³. Phonon drag and polarons are left out, and whether the crystal can be so doped or so heated isn't calculated.", "The remaining notes are on the crystal's structure and ground state.", "Where empty 5f levels set the gap, that in r²SCAN can be far narrower than a hybrid functional's, and we haven't tested it against measurement.", "With spin–orbit coupling a gap in r²SCAN is usually too narrow, so it needn't be nearer the real one than the gap without."], "caution": "Some of these results are doubtful; see the notes after them.", "values": {"net_doping_per_cm3": [1e+18, 1e+19, 1e+20, 1e+21], "seebeck_coefficient_microvolt_per_K": {"300 K": [-767, -569, -369, -162], "600 K": [-784, -586, -387, -181], "900 K": [-798, -600, -401, -197]}, "seebeck_coefficient_with_scattering_by_density_of_states_microvolt_per_K": {"300 K": [-770, -571, -372, -160], "600 K": [-781, -583, -384, -177], "900 K": [-811, -613, -414, -214]}, "seebeck_coefficient_by_axis_microvolt_per_K": {"best conducting": {"300 K": [-766, -568, -368, -161], "600 K": [-782, -584, -385, -179], "900 K": [-796, -597, -398, -194]}, "second": {"300 K": [-866, -667, -468, -263], "600 K": [-867, -668, -469, -266], "900 K": [-876, -678, -479, -278]}, "third": {"300 K": [null, null, null, null], "600 K": [null, null, null, null], "900 K": [-909, -752, -555, -362]}}, "conductivity_over_relaxation_time_1e18_per_ohm_m_s": {"300 K": [0.001, 0.01, 0.1, 0.93], "600 K": [0.00056, 0.0056, 0.055, 0.49], "900 K": [0.00035, 0.0035, 0.035, 0.32]}, "conductivity_over_relaxation_time_by_axis_1e18_per_ohm_m_s": {"best conducting": {"300 K": [0.0031, 0.031, 0.3, 2.8], "600 K": [0.0016, 0.016, 0.16, 1.4], "900 K": [0.001, 0.01, 0.1, 0.92]}, "second": {"300 K": [3.1e-05, 0.00031, 0.0031, 0.034], "600 K": [3.4e-05, 0.00034, 0.0034, 0.034], "900 K": [3.2e-05, 0.00032, 0.0031, 0.031]}, "third": {"300 K": [null, null, null, null], "600 K": [null, null, null, null], "900 K": [2e-06, 2e-05, 0.0002, 0.002]}}, "fermi_level_above_the_conduction_band_bottom_eV": {"300 K": [-0.2, -0.14, -0.08, -0.02], "600 K": [-0.43, -0.31, -0.19, -0.07], "900 K": [-0.67, -0.49, -0.31, -0.13]}, "conductivity_mass_in_electron_masses": {"300 K": [27, 27, 28, 30], "600 K": [51, 51, 51, 57], "900 K": [80, 80, 80, 89]}, "seebeck_mass_in_electron_masses": {"300 K": [8.3, 8.3, 8.2, 6.8], "600 K": [4.8, 4.7, 4.7, 4.1], "900 K": [3.5, 3.5, 3.5, 3.1]}, "highest_power_factor_over_relaxation_time_1e10_W_per_m_K2_s": {"300 K": 2.6, "600 K": 1.6, "900 K": 1.2}, "doping_at_that_power_factor_per_cm3": {"300 K": 7e+20, "600 K": 8e+20, "900 K": 9e+20}, "seebeck_coefficient_at_that_power_factor_microvolt_per_K": {"300 K": -198, "600 K": -203, "900 K": -204}, "gap_of_these_bands_eV": 2.19}, "structure": {"cell": {"a": 12.559, "b": 3.894, "c": 8.565, "beta": 91.88}, "sites": [["Na", "4i", 0.282, 0, 0.2128], ["U", "2a", 0, 0, 0], ["Te", "4i", 0.4337, 0, 0.6477], ["O", "4i", 0.0486, 0, 0.3109], ["O", "4i", 0.1435, 0, 0.9816], ["O", "4i", 0.2943, 0, 0.693], ["O", "4i", 0.416, 0, 0.422], ["O", "4i", 0.4997, 0, 0.8544]], "relaxed_in": "r²SCAN", "starting_structure": "a calculated one from the Open Quantum Materials Database"}, "ground_state": {"method": "r²SCAN", "program": "dft", "energy_above_hull_meV_per_atom": 28, "magnetic_order": "none"}, "notes_on_the_results": {"notes": ["Those differ slightly, which adds to the error of any difference between the runs, and can by itself fail a check.", "The electrons are so heavy that they may hop rather than move in bands, which the calculation assumes.", "The bands have a gap of 2.19 eV, against a gap of 2.41 eV without spin–orbit coupling. r²SCAN puts empty f bands too low and filled ones too high, so these results would be unreliable if the narrow f bands of U lay near a band edge, which this calculation doesn't tell.", "Within 0.3 eV of their bottom, the conduction bands have minima at the zone-boundary point k = (1, 0, 0) (one valley), at the zone-boundary point k = (0.5, 0.5, 0) (one valley, 0.06 eV higher) and at the zone-boundary point k = (0, 0, 0.5) (one valley, 0.17 eV higher). Here k is in the reciprocal axes of the conventional cell. Valleys with a barrier of under 15 meV between them count as one. Where two bands cross, the interpolation can make the crossing look like a valley.", "The electrons are so heavy that their band is probably the f band of U, so these values are unreliable.", "The sums count the calculated bands' states within 1.2 eV of the band edges, with BoltzTraP2's limit on the Fermi function's argument (fd._FD_XMAX) set to 60. For the second set, our script finds the mean squared velocity at each energy in bins of 0.005 meV, on up to eight randomly shifted k-meshes.", "BoltzTraP2 interpolated the bands from 886 k-points that symmetry leaves distinct, and misses further points near the edges by about 1 meV. The crystal's lattice planes lie up to 8.6 Å apart, so each k-point near a band edge was put on a line of 16 across the zone, at right angles to those planes. As a check, the sums were repeated with lines of half as many, and with a Fourier series that is smoother from one line to the next, each time with other random shifts. That changes the given tables of Seebeck coefficients and conductivities by 5% or less, with a coefficient's size taken as at least 86 μV/K and at most 500. Any that it changes by over 5%, or doesn't give, is null, as is an axis's coefficient wherever its conductivity is. So is any mass or power factor that rests on one, or itself changes by over 10%, or whose best doping isn't settled.", "The values without an axis are for grains of all orientations side by side. In so low a symmetry the axes are the conductivity's principal ones, which are found anew at each doping and temperature. It can conduct under 5% as well along the second and along the third as it does at best, so the coefficient there is of little use."]}, "run_times": {"this_property": ["r²SCAN+SOC single point with band energies, 2 runs (15 atoms, 48 k-points): 9 s (bands at 40 k-points) and 29 s (bands at 58 k-points) on 16 vCPUs.", "r²SCAN+SOC single point with band energies, 4 runs (15 atoms, 48 k-points): from 5.5 min to 7.1 min (both of those: bands at 209 k-points) on 16 vCPUs (Intel Xeon), summing to 25 min.", "BoltzTraP2, band interpolation and Boltzmann transport, 3 runs (15 atoms, 12 bands): from 18 s (446 irreducible k-points) to 27 s (886 irreducible k-points) on 4 vCPUs (AMD EPYC), summing to 67 s.", "BoltzTraP2, band interpolation and search for valleys (15 atoms, 12 bands, 58 irreducible k-points): 2 s on 4 vCPUs (AMD EPYC).", "Together these used 6.9 vCPU-hours."]}}